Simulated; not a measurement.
{"formula": "Nd3Au3Bi4", "space_group": "I-43d", "property": "surface energy and band edges", "of": {"face": "(2 1 1)", "terminations": ["Bi, with Nd at 0.22 Å beneath it as cut", "Nd, with Bi at 0.52 Å beneath it as cut"]}, "method": {"name": "r²SCAN+rVV10 on a slab, with HSE06 for the band edges that are marked so", "program": "our DFT code", "known_error": "We haven't tested such a face's values against measurement."}, "notes": ["The surface stress is rough: in our test on one face of a metal, it went from 0.8 to 1.9 N/m with the mesh and the thickness.", "The cut breaks 15.7 Nd–Bi (3.48 to 3.59 Å), 6.3 Nd–Au (3.13 Å) and 4.7 Au–Bi (2.88 Å) bonds per nm², for the two new faces together.", "The slab's two sides differ, so its energy and stress are their means, and any pair of numbers is in the order of the terminations.", "The slab is bare and stoichiometric. A learned potential (PET-OMat) chose its cut and starting positions, from which r²SCAN+rVV10 relaxed it, with its middle held. A reconstruction may have been missed.", "The remaining notes are on the crystal's structure and ground state.", "Nd is calculated as trivalent, with its 4f electrons held in the core, so their moment and levels are left out. Its PAW file is pslibrary's, regenerated with an added f projector that was set by agreement with VASP.", "Without spin–orbit coupling, the gap in r²SCAN+rVV10 of a compound of Pb, Bi or Po can be far wider than the real one, as it is in PbTe and Bi₂Te₃."], "caution": "Some of these results are doubtful; see the notes after them.", "values": {"mean_surface_energy_J_per_m2": 1.07, "ionisation_energy_eV": null, "electron_affinity_eV": null, "mean_tensile_surface_stress_averaged_over_directions_N_per_m": 0.9, "outer_atoms_move_out_from_slab_middle_A": [{"Bi": 0.2}, {"Nd": -0.41}]}, "structure": {"cell": {"a": 10.212}, "sites": [["Nd", "12a", 0.375, 0, 0.25], ["Au", "12b", 0.875, 0, 0.25], ["Bi", "16c", 0.0887, 0.0887, 0.0887]], "relaxed_in": "r²SCAN+rVV10", "starting_structure": "a calculated one from the Materials Project", "slab": {"atoms": 100, "thickness_A": 20.8, "surface_cell": {"a": 8.84, "b": 14.44, "gamma": 90.0}}}, "ground_state": {"method": "r²SCAN+rVV10", "program": "our DFT code", "energy_above_hull_meV_per_atom": 0, "magnetic_order_without_4f_moments": "none"}, "notes_on_the_results": {"notes": ["Once relaxed, the slab seems to have an electric field inside, which tilts its levels from one face to the other. So its levels are unreliable, and aren't given as values.", "The slab has no gap, because its faces have states of their own or charge passes between them. Moments or a larger reconstruction could open a gap and lower the energy.", "Spin–orbit coupling is left out, which can narrow the gap, and move a band edge by up to about 1 eV if that has Au or Bi character.", "Another cut of this face gives 1.07 J/m², as the mean of its two sides.", "The remaining notes are on the crystal's structure and ground state.", "A further run in VASP shows that spin–orbit coupling may open, close or invert a gap in the ground state."]}, "run_times": {"this_property": ["The learned potential PET-OMat, first guess at the structure, which DFT may not use (20 atoms): 7 s on 4 vCPUs (AMD EPYC).", "The learned potential PET-OMat, screening and relaxations of candidate slabs, 3 runs (at most 128 atoms): from 55 s (1 face) to 4.2 min (8 faces) on 16 vCPUs, summing to 6.1 min.", "Our DFT code, r²SCAN+rVV10 single point, 30 runs: from 16 s (40 atoms, 4 k-points, cell with vacuum) to 14 min (100 atoms, 28 k-points, cell with vacuum) on 16 vCPUs, summing to 2.1 h.", "Our DFT code, r²SCAN+rVV10 single point, 2 runs (20 atoms): 1.9 min (63 k-points) and 2.4 min (80 k-points) on 4 vCPUs (Intel Xeon).", "Our DFT code, r²SCAN+rVV10 relaxation in a fixed cell, 18 runs (cell with vacuum): from 62 s (40 atoms, 9 k-points, 7 steps) to 16 min (60 atoms, 25 k-points, 6 steps) on 16 vCPUs, summing to 88 min.", "Our DFT code, HSE06 single point with band energies (20 atoms, 3×3×3 k-mesh, bands at 3 k-points): 2.8 min on 16 vCPUs (AMD EPYC).", "Our DFT code, r²SCAN+rVV10 single point with band energies, 2 runs (20 atoms, bands at 1 k-point): 26 s (3×3×3 k-mesh) and 34 s (32 k-points) on 4 vCPUs (Intel Xeon).", "Our DFT code, r²SCAN+rVV10 single point with band energies (60 atoms, 49 k-points, bands at 20 k-points, cell with vacuum): 7.1 min on 16 vCPUs (Intel Xeon).", "Our DFT code, HSE06 single point, 5 runs (cell with vacuum): from 38 min (40 atoms, 9 k-points) to 87 min (60 atoms, 6 k-points) on 32 vCPUs (Intel Xeon), summing to 5.0 h.", "Our DFT code, HSE06 single point (40 atoms, 4 k-points, cell with vacuum): 1.7 h on 16 vCPUs (Intel Xeon).", "Together these used 251 vCPU-hours.", "These runs were for 6 cuts of its faces together."]}}